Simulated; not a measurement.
{"formula": "BaAu2SiSe4", "space_group": "I222", "property": "second-order optical susceptibility", "method": {"name": "r²SCAN perturbation theory to third order, for the electrons at low frequency with the ions held, on the structure from r²SCAN+rVV10", "program": "The DFT code, with our own scripts for the figures over directions", "known_error": "In our tests on CdTe, ZnGeP₂, GaAs and ZnO, whose gaps in r²SCAN are under 1.5 eV, the largest entries were 1.2, 1.2, 1.35 and 3.2 times those measured with infrared light (ZnO's by Zu et al., arXiv:2304.14532), and a smaller entry was far rougher."}, "notes": ["The response has local fields but no excitons, and keeps r²SCAN's own gap, which is about 1.0 eV on its k-mesh, though a mesh can miss the band edges.", "d is half of χ⁽²⁾, in Voigt's notation with x, y and z along a, b and c. Symmetry, and Kleinman's at low frequency, gives the entries that aren't listed, and all change sign in the inverted crystal.", "A powder's d is Kurtz and Perry's root mean square over orientations, which ignores phase matching. The largest d is a size, without its sign.", "The values leave out spin–orbit coupling."], "caution": "The crystal's structure or ground state is in some doubt; see the notes after the results.", "values": {"powder_d_pm_per_V": 10.7, "largest_d_with_pump_and_harmonic_polarised_alike_pm_per_V": 14.7, "light_polarised_for_that_d": "at θ = 55° from z and φ = 45° from x", "d_pm_per_V": {"d14": 12.7}, "refractive_indices_for_light_polarised": {"along a": 2.772, "along b": 2.583, "along c": 2.476}, "miller_ratio_pm_per_V": 0.054}, "structure": {"cell": {"a": 6.599, "b": 7.921, "c": 8.252}, "sites": [["Ba", "2a", 0, 0, 0], ["Au", "4j", 0, 0.5, 0.1762], ["Si", "2c", 0, 0, 0.5], ["Se", "8k", 0.1929, 0.1739, 0.6605]], "relaxed_in": "r²SCAN+rVV10", "starting_structure": "a calculated one, made by putting other elements into a structure from the Materials Project or the Crystallography Open Database and relaxing it with the learned potential PET-OMat"}, "ground_state": {"method": "r²SCAN+rVV10", "program": "dft", "energy_above_hull_meV_per_atom": 26, "magnetic_order": "none"}, "notes_on_the_results": {"notes": ["Miller's ratio is the powder's d over the cube of the mean linear susceptibility. The run bounds its own numerical error at 0.05 pm/V in an entry of d.", "The remaining notes are on the crystal's structure and ground state.", "At its size, the gap in r²SCAN+rVV10 is typically 20 to 40% too narrow, by our tests, and can be under half the real one."]}, "run_times": {"this_property": ["r²SCAN DFPT Raman tensors and χ⁽²⁾ with their ground state (8 atoms, 4×4×4 k-mesh, 7×7×7 k-mesh for the density and further k-points of its own for the field's response): 2.4 min on 16 vCPUs (AMD EPYC)."]}}